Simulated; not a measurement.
{"formula": "Y2BiWO8", "space_group": "Cmmm", "property": "surface energy and work function", "of": {"face": "(1 1 0)", "terminations": ["2 O, with BiW at 0.90 Å beneath it as cut", "O, with O at 0.15 Å and 2 Y at 1.12 Å beneath it as cut"]}, "method": {"name": "r²SCAN on a slab", "program": "dft"}, "notes": ["The cut breaks 5.9 Y–O (2.29 Å), 3.0 Bi–O (2.12 Å) and 3.0 W–O (1.91 Å) bonds per nm², for the two new faces together.", "The slab's two sides differ, so its energy and stress are their means, and any pair of numbers is in the order of the terminations.", "The slab is bare and stoichiometric. A learned potential (PET-OMat) chose its cut and starting positions, from which r²SCAN relaxed it, with its middle held.", "The values leave out spin–orbit coupling."], "caution": "Some of these results are doubtful; see the notes after them.", "structure": {"cell": {"a": 6.952, "b": 7.158, "c": 6.751}, "sites": [["Y", "4k", 0, 0, 0.2575], ["Bi", "2b", 0.5, 0, 0], ["W", "2c", 0.5, 0, 0.5], ["O", "4g", 0.1944, 0, 0], ["O", "4h", 0.2252, 0, 0.5], ["O", "8n", 0, 0.3185, 0.2854]], "relaxed_in": "r²SCAN", "starting_structure": "a calculated one from the Alexandria database", "slab": {"atoms": 36, "thickness_A": 15.0, "surface_cell": {"a": 4.99, "b": 6.75, "gamma": 90.0}}}, "values": {"mean_surface_energy_J_per_m2": null, "work_function_eV": null}, "ground_state": {"method": "r²SCAN", "program": "dft", "energy_above_hull_meV_per_atom": 131, "magnetic_order": "none"}, "notes_on_the_results": {"notes": ["More than 3.5 Å below the face, neighbouring atoms move 0.8 Å against each other as the slab relaxes, so it may no longer be a piece of this crystal. So its figures are unreliable, and none is given as a value.", "The remaining notes are on the crystal's structure and ground state.", "The ground state's Fermi level lies about 0.9 eV below a gap of about 1.2 eV, with 1 hole between them for every 12 atoms."], "on_the_method": {"known_error": "None applies, since it gives no value."}}, "run_times": {"this_property": ["The learned potential PET-OMat, first guess at the structure, which DFT may not use (12 atoms): 18 s on 4 vCPUs (Intel Xeon).", "The learned potential PET-OMat, screening and relaxations of candidate slabs, 3 runs (at most 112 atoms): from 78 s (1 face) to 6.5 min (13 faces) on 16 vCPUs, summing to 10 min.", "r²SCAN relaxation in a fixed cell, 3 runs (cell with vacuum): from 43 s (36 atoms, 36 k-points, 9 steps) to 2.4 min (36 atoms, 48 k-points, 13 steps) on 16 vCPUs (Intel Xeon), summing to 4.4 min.", "r²SCAN single point, 6 runs: from 18 s (12 atoms, 1,216 k-points) to 87 s (48 atoms, 66 k-points, cell with vacuum) on 16 vCPUs (Intel Xeon), summing to 4.4 min.", "r²SCAN single point with band energies (48 atoms, 66 k-points, bands at 22 k-points, cell with vacuum): 67 s on 16 vCPUs (Intel Xeon).", "Together these used 5.4 vCPU-hours.", "These runs were for 3 cuts of its faces together."]}}